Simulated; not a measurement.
{"formula": "NdIr2B2", "space_group": "Fddd", "property": "orbital make-up of the electronic states", "method": {"name": "r²SCAN, with Löwdin's projections of the states", "program": "our DFT code", "known_error": "In our tests on 61 crystals, our DFT code and VASP agreed within 0.05 eV on a centre and 1 point on a share nine times in ten, but another choice of orbitals often changes a share by 10 to 60% of itself, and typically moves a centre by 0.1 eV, or by 0.3 for an early metal's d and 0.7 for a metal's p."}, "notes": ["Our DFT code projects the states on free atoms' orbitals, made orthogonal by Löwdin's method, and our own script averages over energy, so counts and shares are approximate.", "A shell's centre is the mean energy of the middle 80% of its filled states, over all its element's atoms, and its marks are the means around their 10% and 90% points. Its count includes its share of the bonds, so a formally empty shell has one too.", "Energies are from the Fermi level, and states are counted down to −12 eV, or −17 for Nd 5d and B 2p. A shell may have gaps between its marks, so its centre is a mean and needn't be a level. Weight in a distant band can pull a mark far out, and the centre too.", "Densities of states are of both spins, and are converged to about 5%, except beside narrow peaks and in dips. Those at the Fermi level are averaged over about 0.1 eV, so beside a steep edge they take in its tail.", "The rest of the states lies in shells that aren't named, such as most elements' outer s, or in no orbital, as between the atoms. Most metals' empty p shells aren't projected on, so their neighbours' counts and shares take in part of that weight.", "The d shell of Nd is wide enough to take in part of the neighbours' states, so its weight in the filled states and at the Fermi level can be too high.", "These states are calculated without spin–orbit coupling, which would split Ir 5d.", "The remaining notes are on the crystal's structure and ground state.", "Nd is calculated as trivalent, with its 4f electrons held in the core, so their moment and levels are left out. Its PAW file is pslibrary's, regenerated with an added f projector that was set by agreement with VASP.", "The ground state's values with spin–orbit coupling are our DFT code's without it, plus the changes that VASP finds in r²SCAN, since our DFT code can't add it with our PAW files that hold 4f electrons in the core."], "caution": "The crystal's structure or ground state is in some doubt; see the notes after the results.", "structure": {"origin_choice": 2, "cell": {"a": 6.052, "b": 9.384, "c": 10.576}, "sites": [["Nd", "8a", 0.125, 0.125, 0.125], ["Ir", "16g", 0.125, 0.125, 0.4948], ["B", "16f", 0.125, 0.4461, 0.125]], "relaxed_in": "r²SCAN", "starting_structure": "a calculated one from the Materials Project"}, "values": {"filled_shells": {"Nd 5d": {"electrons_per_atom": 2.0, "centre_eV": -3.29, "lower_mark_eV": -8.0, "upper_mark_eV": -0.3}, "Ir 5d": {"electrons_per_atom": 7.8, "centre_eV": -4.12, "lower_mark_eV": -7.2, "upper_mark_eV": -2.0}, "B 2p": {"electrons_per_atom": 2.5, "centre_eV": -4.54, "lower_mark_eV": -7.0, "upper_mark_eV": -1.5}}, "states_at_the_fermi_level_per_eV_per_atom": 0.4, "mean_states_per_eV_per_atom_in_ranges_from_the_fermi_level": {"−1.5 to 0 eV": 0.26, "−0.3 to 0 eV": 0.38, "0 to 0.3 eV": 0.46, "0 to 1.5 eV": 0.42}, "shares_at_the_fermi_level_percent": {"Nd 5d": 43, "Ir 5d": 30, "B 2p": 18, "the rest": 10}, "states_at_the_fermi_level_per_eV_per_atom_of_its_element": {"Nd 5d": 0.85, "Ir 5d": 0.3, "B 2p": 0.18}}, "ground_state": {"method": "r²SCAN", "program": "our DFT code", "energy_above_hull_meV_per_atom": 0, "magnetic_order_without_4f_moments": "none"}, "notes_on_the_results": {"notes": ["Within 1.5 eV of the Fermi level the density of states, per eV and atom and averaged over about 0.1 eV, is highest (0.62) at +1.45 eV. Within 1.5 eV of the Fermi level it is lowest (0.21) at −1.15 eV.", "The remaining notes are on the crystal's structure and ground state.", "Learned potentials relaxed some other structures of this formula and put them higher, and DFT didn't calculate them, so one may still be lower."]}, "run_times": {"this_property": ["Our DFT code, r²SCAN single point with density of states (10 atoms, 8×8×8 k-mesh, 14×14×14 k-mesh for the density of states): 30 s on 16 vCPUs (AMD EPYC)."]}}